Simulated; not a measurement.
{"material": "C2/c Pd₅B₂(11-1) on Pm-3m MgAu(100)", "family": "joints between two conductors", "design": {"substrate": "MgAu", "film": "Pd5B2", "fit": 1}, "method": "One abrupt interface between two stoichiometric slabs in vacuum, at 0 K, with the film strained to the substrate. Indices are on the axes of each space group's standard setting. Each crystal was relaxed beforehand in r²SCAN+rVV10 in VASP. The learned potential PET-MAD ranked its faces and endings, and with D3 chose the arrangement, and but for magnetic metals and some other magnets set the film's thinning and inner displacements and each slab's far face, which DFT holds as they are. r²SCAN+rVV10 in our DFT code (PAW, 480 eV, dipole correction) relaxed up to 6 Å on each side of the interface, and the same atoms of each slab alone, for up to three pairs of endings. The values are those of the pair with the highest work of separation less the cost of its two cuts, which is the potential's less what the bare slabs gain in DFT.", "check_against_measurements": {"summary": "The works were compared with published values for 30 pairs. The 6 pairs of solid elements, whose values rest on estimated surface energies, were 0.27 J/m² off (root mean square), but the 24 of a metal on a carbide, nitride or boride, mostly measured as liquid drops and then raised by 28% (the median by which the solid metals' calculated surface energies exceed their liquids' measured surface tensions), were 1.3 J/m² too high on average, and their differences hardly beat predicting none (1.15 against 1.26 J/m²). The work functions of 41 faces, nearly all of elements, were 0.31 eV off, and 0.11 eV too low on average. Works between other compounds, and the distance, are unchecked. About a fifth of the library was added after this comparison: most of its magnets, ordered alloys and semimetals, every crystal of over 24 atoms, and those with Pr, Nd or a noble gas.", "properties": {"work of separation": {"bar": "missed, with an error in a change of 1.18 J/m², against a bar of 0.45 and 1.44 for predicting no change", "least_change_taken_as_resolved": "1.45 J/m²"}, "contact potential": {"bar": "missed, with an error in a change of 0.41 eV, against a bar of 0.30 and 0.82 for predicting no change", "least_change_taken_as_resolved": "0.45 eV"}}}, "warnings": ["Nothing tests how far the two crystals would react in time, or whether this interface could be grown. Other faces, endings or oxygen contents can give very different values."], "substrate": {"formula": "MgAu", "space_group": "Pm-3m", "lattice_lengths_A": [3.253, 3.253, 3.253], "face": "(100)", "cells_in_the_ending": 1, "outer_planes_before_relaxing": "Mg, Au at 1.6 Å", "on_the_relaxed_bare_face": "each element's outermost atom lies at a depth of 0.0 Å for Mg and 1.5 Å for Au", "bare_work_function_eV": 3.46}, "film": {"formula": "Pd5B2", "space_group": "C2/c", "lattice_lengths_A": [12.818, 4.963, 5.477], "face": "(11-1)", "cells_in_the_ending": 1, "outer_planes_before_relaxing": "Pd, Pd₂B at 0.5 Å, PdB at 0.9 Å, Pd₂ at 1.5 Å", "on_the_relaxed_bare_face": "each element's outermost atom lies at a depth of 0.0 Å for Pd and 0.6 Å for B", "note": "The lattice lengths are the unstrained crystal's, and the bare levels the strained film's.", "bare_work_function_eV": 4.88}, "fit": "2 cells of Pd₅B₂(11-1) on 9 of MgAu(100), with [011] along [012], in 95.3 Å² and 184 atoms; the film is strained by +0.9% and −1.6% in the plane and +0.6% along its normal", "values": {"work_of_separation_J_per_m2": 2.74, "shortest_distance_across_A": 2.43, "contact_potential_eV": 1.42}, "standard_errors": {}, "definitions": {"work_of_separation_J_per_m2": "The energy to part the interface into two relaxed slabs, with the film still strained.", "shortest_distance_across_A": "The shortest distance between an atom of the substrate and one of the film.", "contact_potential_eV": "The film's work function less the substrate's, on the bare faces that join."}, "search": ["the learned potential PET-MAD, with D3's dispersion, relaxed 32 placings of 2 pairs of endings, and has a work of separation of 3.10 J/m² for this one", "MgAu ends, before relaxing and in one cell of its face, in Mg, Au at 1.6 Å", "Pd₅B₂ ends, before relaxing and in one cell of its face, in Pd, Pd₂B at 0.5 Å, PdB at 0.9 Å, Pd₂ at 1.5 Å"], "other_endings": ["in the same DFT with MgAu ending in Au, Mg at 1.6 Å, which ranks 0.23 J/m² behind: contact potential +0.09 eV and work of separation 2.50 J/m², with a bare work function of 4.79 eV for MgAu and B–Au nearest across (its joined cell's furthest atom, of Au, moved 0.70 Å)"], "bonding": "shortest distance across 2.43 Å (B–Mg, the film's atom first); contacts within 1.17 times their covalent radii and 0.7 Å of both atoms' shortest: B–Mg 3.1 per nm² at 2.43–2.61 Å, Pd–Mg 31.5 per nm² at 2.48–3.28 Å, Pd–Au 4.2 per nm² at 2.91–3.19 Å", "structure": {"cell_A": [[3.253, 6.507, 0.0], [-13.013, 3.253, 0.0], [0.0, 0.0, 40.32]], "symbols": "Au Mg Au Mg Au Mg Au Mg Au Mg Au Mg Au Mg Au Mg Au Mg Au Mg Au Mg Au Mg Au Mg Au Mg Au Mg Au Mg Au Mg Au Mg Au Mg Au Mg Au Mg Au Mg Au Mg Au Mg Au Mg Au Mg Au Mg Au Mg Au Mg Au Mg Au Mg Au Mg Au Mg Au Mg Au Mg Au Mg Pd Pd Pd B Pd B Pd Pd B Pd B Pd Pd Pd Pd Pd Pd B Pd B Pd Pd B Pd B Pd Pd Pd Pd Pd Pd B Pd B Pd Pd B Pd B Pd Pd Pd Pd Pd Pd B Pd B Pd Pd B Pd B Pd Pd Pd Pd Pd Pd B Pd B Pd Pd B Pd B Pd Pd Pd Pd Pd Pd B Pd B Pd Pd B Pd B Pd Pd Pd Pd Pd Pd B Pd B Pd Pd B Pd B Pd Pd Pd Pd Pd Pd B Pd B Pd Pd B Pd B Pd Pd Pd", "substrate_atoms": 72, "positions_from_the_learned_potential_A": [[-8.14, 4.88, 7.0], [-9.76, 3.25, 8.46], [-8.13, 4.88, 10.17], [-9.76, 3.25, 11.78], [-8.13, 4.87, 13.37], [-9.52, 3.23, 15.14], [-7.9, 5.0, 16.78], [-9.75, 3.42, 18.45], [-8.14, 8.13, 7.0], [-9.76, 6.51, 8.46], [-8.13, 8.13, 10.17], [-9.76, 6.51, 11.78], [-8.13, 8.23, 13.45], [-9.69, 6.48, 15.01], [-8.13, 8.32, 16.55], [-9.65, 6.69, 18.06], [-4.88, 4.88, 7.0], [-6.51, 3.25, 8.46], [-4.88, 4.88, 10.17], [-6.51, 3.25, 11.78], [-4.82, 4.95, 13.43], [-6.44, 3.29, 14.97], [-4.83, 4.84, 16.62], [-6.2, 3.81, 18.88], [-4.88, 8.13, 7.0], [-6.51, 6.51, 8.46], [-4.88, 8.13, 10.17], [-6.51, 6.51, 11.78], [-4.85, 8.13, 13.37], [-6.49, 6.55, 14.95], [-7.66, 2.17, 17.12], [-6.19, 6.9, 17.89], [-1.63, 4.88, 7.0], [-3.26, 3.25, 8.46], [-1.63, 4.88, 10.17], [-3.25, 3.25, 11.78], [-1.68, 4.87, 13.44], [-3.33, 3.13, 14.97], [-1.76, 4.68, 16.5], [-3.23, 3.5, 18.59], [-4.88, 1.62, 7.0], [-3.26, 6.51, 8.46], [-4.88, 1.63, 10.17], [-3.25, 6.51, 11.78], [-4.92, 1.57, 13.36], [-3.28, 6.65, 15.15], [-4.82, 1.78, 16.92], [-3.25, 6.45, 18.2], [-11.39, 4.88, 7.0], [3.25, 6.51, 8.46], [-11.39, 4.88, 10.17], [0.0, 0.0, 11.78], [-11.34, 4.83, 13.45], [-0.11, 0.07, 15.07], [-11.28, 4.78, 16.6], [3.03, 6.35, 18.35], [1.62, 4.88, 7.0], [-0.0, 3.25, 8.46], [1.63, 4.88, 10.17], [0.0, 3.25, 11.78], [1.6, 4.86, 13.44], [-0.04, 3.14, 15.01], [1.57, 4.81, 16.52], [0.06, 2.97, 18.14], [-1.63, 1.62, 7.0], [-0.0, 6.51, 8.46], [-1.63, 1.63, 10.17], [0.0, 6.51, 11.78], [-1.66, 1.6, 13.36], [-0.11, 6.5, 15.06], [-1.9, 1.57, 16.81], [-0.24, 6.03, 18.21], [-7.59, 8.62, 33.32], [0.12, 3.91, 33.07], [-10.32, 8.63, 32.82], [-8.4, 6.75, 32.67], [-10.39, 5.87, 32.7], [-9.85, 3.8, 32.44], [-8.0, 4.79, 32.17], [-6.12, 6.69, 31.9], [0.71, 2.79, 31.47], [-11.84, 3.92, 31.38], [2.3, 6.38, 31.09], [-8.58, 7.64, 30.85], [-9.44, 2.72, 30.73], [1.51, 4.46, 30.45], [-10.03, 5.36, 29.87], [-7.21, 5.5, 29.56], [0.12, 2.28, 29.35], [-10.83, 3.46, 29.28], [-9.69, 9.27, 29.0], [-9.18, 7.04, 28.9], [-7.3, 8.05, 28.41], [-8.57, 3.44, 28.25], [1.4, 6.08, 27.77], [-11.05, 7.16, 27.71], [-0.14, 3.15, 27.41], [-11.11, 4.36, 27.39], [-8.65, 5.98, 27.17], [-0.95, 1.24, 26.85], [-9.24, 8.65, 26.25], [-6.42, 8.79, 25.92], [0.93, 5.53, 25.7], [-10.05, 6.74, 25.68], [0.86, 2.73, 25.39], [-11.59, 3.8, 25.32], [-9.77, 4.8, 24.87], [-7.76, 6.66, 24.71], [-5.93, 7.69, 24.19], [-0.53, 0.69, 24.17], [-7.51, 4.75, 23.81], [-10.3, 7.63, 23.73], [-7.95, 9.14, 23.59], [-8.38, 2.86, 23.21], [-11.67, 5.31, 22.72], [-8.9, 5.54, 22.36], [-6.54, 7.01, 22.22], [-12.36, 3.34, 21.98], [1.68, 6.18, 21.87], [-10.78, 6.95, 21.75], [-9.31, 8.05, 20.73], [-10.27, 2.97, 21.03], [-8.59, 4.22, 20.73], [0.59, 4.22, 20.39], [-6.37, 7.59, 20.27], [0.2, 1.35, 20.36], [-10.37, 5.51, 20.11], [-7.68, 5.99, 19.75], [-2.71, 3.74, 33.32], [-8.01, 2.28, 33.07], [-5.44, 3.75, 32.82], [-3.52, 1.87, 32.67], [-2.26, 7.49, 32.7], [-1.72, 5.43, 32.44], [0.13, 6.41, 32.17], [-1.24, 1.81, 31.9], [-4.17, 7.67, 31.47], [-3.71, 5.55, 31.38], [-5.83, 4.75, 31.09], [-3.7, 2.76, 30.85], [-1.31, 4.35, 30.73], [-6.62, 2.83, 30.45], [-1.9, 6.99, 29.87], [-2.33, 0.62, 29.56], [-4.76, 7.16, 29.35], [-2.7, 5.08, 29.28], [-4.81, 4.39, 29.0], [-4.3, 2.16, 28.9], [-2.42, 3.17, 28.41], [-0.43, 5.07, 28.25], [-6.73, 4.45, 27.77], [-6.17, 2.28, 27.71], [-5.02, 8.03, 27.41], [-2.98, 5.98, 27.39], [-3.77, 1.1, 27.17], [-5.83, 6.12, 26.85], [-4.36, 3.77, 26.25], [-1.54, 3.91, 25.92], [-7.21, 3.9, 25.7], [-5.17, 1.86, 25.68], [-4.02, 7.61, 25.39], [-3.46, 5.43, 25.32], [-1.6, 6.45, 24.89], [-2.94, 1.9, 24.63], [-0.99, 2.87, 24.19], [-5.36, 5.48, 24.09], [0.62, 6.47, 23.82], [-5.49, 2.71, 23.75], [-2.9, 4.51, 23.48], [-0.1, 4.52, 23.19], [-3.64, 7.06, 22.51], [-0.86, 7.18, 22.33], [-1.64, 2.38, 22.22], [-4.45, 5.14, 22.13], [-6.56, 4.21, 21.71], [-5.85, 2.15, 21.61], [-4.03, 3.31, 21.25], [-2.0, 5.08, 20.55], [-0.19, 6.27, 20.63], [-7.78, 2.17, 20.24], [-1.21, 3.11, 20.36], [-4.87, 5.88, 20.17], [-5.07, 1.3, 19.79], [-2.34, 1.33, 19.67]], "relaxed_positions_A": [[-8.14, 4.88, 7.0], [-9.76, 3.25, 8.46], [-8.13, 4.88, 10.17], [-9.76, 3.25, 11.78], [-8.13, 4.85, 13.37], [-9.54, 3.23, 15.15], [-7.93, 4.99, 16.75], [-9.74, 3.45, 18.46], [-8.14, 8.13, 7.0], [-9.76, 6.51, 8.46], [-8.13, 8.13, 10.17], [-9.76, 6.51, 11.78], [-8.12, 8.21, 13.43], [-9.71, 6.47, 15.0], [-8.15, 8.29, 16.51], [-9.66, 6.68, 18.05], [-4.88, 4.88, 7.0], [-6.51, 3.25, 8.46], [-4.88, 4.88, 10.17], [-6.51, 3.25, 11.78], [-4.83, 4.92, 13.4], [-6.44, 3.29, 14.98], [-4.84, 4.83, 16.62], [-6.25, 3.82, 18.85], [-4.88, 8.13, 7.0], [-6.51, 6.51, 8.46], [-4.88, 8.13, 10.17], [-6.51, 6.51, 11.78], [-4.85, 8.14, 13.35], [-6.48, 6.54, 14.94], [-7.68, 2.16, 17.11], [-6.22, 6.89, 17.87], [-1.63, 4.88, 7.0], [-3.26, 3.25, 8.46], [-1.63, 4.88, 10.17], [-3.25, 3.25, 11.78], [-1.68, 4.87, 13.43], [-3.33, 3.14, 14.97], [-1.76, 4.72, 16.49], [-3.24, 3.5, 18.57], [-4.88, 1.62, 7.0], [-3.26, 6.51, 8.46], [-4.88, 1.63, 10.17], [-3.25, 6.51, 11.78], [-4.92, 1.58, 13.36], [-3.3, 6.65, 15.15], [-4.83, 1.79, 16.92], [-3.26, 6.46, 18.21], [-11.39, 4.88, 7.0], [3.25, 6.51, 8.46], [-11.39, 4.88, 10.17], [0.0, 0.0, 11.78], [-11.35, 4.83, 13.43], [-0.11, 0.07, 15.06], [-11.3, 4.78, 16.62], [3.07, 6.36, 18.32], [1.62, 4.88, 7.0], [-0.0, 3.25, 8.46], [1.63, 4.88, 10.17], [0.0, 3.25, 11.78], [1.59, 4.87, 13.43], [-0.05, 3.15, 15.03], [1.57, 4.81, 16.52], [0.05, 2.99, 18.17], [-1.63, 1.62, 7.0], [-0.0, 6.51, 8.46], [-1.63, 1.63, 10.17], [0.0, 6.51, 11.78], [-1.66, 1.61, 13.36], [-0.11, 6.51, 15.06], [-1.88, 1.58, 16.81], [-0.23, 6.06, 18.19], [-7.58, 8.63, 33.35], [0.13, 3.92, 33.1], [-10.32, 8.64, 32.84], [-8.39, 6.76, 32.69], [-10.38, 5.88, 32.72], [-9.84, 3.82, 32.47], [-7.99, 4.8, 32.2], [-6.11, 6.7, 31.93], [0.72, 2.8, 31.5], [-11.84, 3.94, 31.41], [2.31, 6.39, 31.11], [-8.57, 7.65, 30.88], [-9.43, 2.74, 30.76], [1.52, 4.47, 30.47], [-10.02, 5.38, 29.9], [-7.2, 5.51, 29.59], [0.13, 2.3, 29.38], [-10.83, 3.47, 29.3], [-9.69, 9.28, 29.02], [-9.17, 7.06, 28.92], [-7.29, 8.06, 28.44], [-8.56, 3.46, 28.28], [1.41, 6.1, 27.8], [-11.04, 7.17, 27.74], [-0.13, 3.16, 27.43], [-11.1, 4.37, 27.41], [-8.64, 5.99, 27.2], [-0.94, 1.26, 26.88], [-9.23, 8.66, 26.27], [-6.41, 8.8, 25.95], [0.94, 5.55, 25.73], [-10.04, 6.75, 25.71], [0.87, 2.75, 25.41], [-11.58, 3.82, 25.35], [-9.76, 4.82, 24.88], [-7.74, 6.67, 24.72], [-5.91, 7.68, 24.21], [-0.51, 0.68, 24.19], [-7.49, 4.75, 23.82], [-10.26, 7.62, 23.76], [-7.92, 9.17, 23.61], [-8.35, 2.86, 23.25], [-11.66, 5.34, 22.73], [-8.86, 5.53, 22.37], [-6.52, 7.03, 22.23], [-12.39, 3.36, 22.05], [1.7, 6.13, 21.88], [-10.79, 7.01, 21.76], [-9.23, 8.05, 20.82], [-10.24, 3.03, 21.05], [-8.54, 4.22, 20.73], [0.49, 4.2, 20.46], [-6.38, 7.62, 20.28], [0.21, 1.3, 20.39], [-10.39, 5.58, 20.15], [-7.68, 5.98, 19.77], [-2.7, 3.75, 33.35], [-8.0, 2.29, 33.1], [-5.44, 3.76, 32.84], [-3.51, 1.88, 32.69], [-2.25, 7.51, 32.72], [-1.71, 5.45, 32.47], [0.14, 6.43, 32.2], [-1.23, 1.82, 31.93], [-4.16, 7.68, 31.5], [-3.7, 5.56, 31.41], [-5.82, 4.77, 31.11], [-3.69, 2.77, 30.88], [-1.3, 4.36, 30.76], [-6.61, 2.85, 30.47], [-1.89, 7.01, 29.9], [-2.32, 0.63, 29.59], [-4.75, 7.18, 29.38], [-2.69, 5.1, 29.3], [-4.81, 4.4, 29.02], [-4.29, 2.18, 28.92], [-2.41, 3.18, 28.44], [-0.42, 5.08, 28.28], [-6.72, 4.47, 27.8], [-6.16, 2.29, 27.74], [-5.01, 8.04, 27.43], [-2.97, 6.0, 27.41], [-3.76, 1.11, 27.2], [-5.82, 6.14, 26.88], [-4.35, 3.78, 26.27], [-1.53, 3.92, 25.95], [-7.2, 3.92, 25.73], [-5.16, 1.87, 25.71], [-4.01, 7.63, 25.41], [-3.45, 5.45, 25.35], [-1.6, 6.46, 24.89], [-2.91, 1.89, 24.67], [-1.01, 2.87, 24.22], [-5.35, 5.48, 24.11], [0.62, 6.47, 23.84], [-5.44, 2.71, 23.78], [-2.9, 4.48, 23.52], [-0.1, 4.53, 23.24], [-3.61, 7.05, 22.54], [-0.83, 7.17, 22.32], [-1.59, 2.34, 22.25], [-4.39, 5.13, 22.12], [-6.5, 4.2, 21.74], [-5.79, 2.13, 21.66], [-3.96, 3.29, 21.27], [-2.06, 5.15, 20.53], [-0.2, 6.25, 20.61], [-7.78, 2.16, 20.27], [-1.32, 3.14, 20.38], [-4.88, 5.87, 20.18], [-5.09, 1.37, 19.8], [-2.33, 1.33, 19.68]], "largest_force_eV_per_A": 0.026}, "run_times": ["structure search with the learned potential PET-MAD and D3 (184 atoms): 347 s on 16 vCPUs (Intel Xeon).", "r²SCAN+rVV10 relaxation of a slab in our DFT code, 5 runs (72 to 184 atoms): 52 to 1,407 s each on 16 vCPUs (Intel Xeon).", "r²SCAN+rVV10 single point of a slab in our DFT code, 2 runs (184 atoms): 338 to 535 s each on 60 vCPUs (AMD EPYC, Intel Xeon).", "r²SCAN+rVV10 single point of a slab in our DFT code, 3 runs (72 to 112 atoms): 89 to 404 s each on 16 vCPUs (Intel Xeon)."]}